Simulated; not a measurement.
{"material": "Cmce Ga(111) on P6/mmm YSi₂(10-10)", "family": "joints between two conductors", "design": {"substrate": "YSi2 P6/mmm", "film": "Ga", "fit": 1}, "method": "One abrupt interface between two stoichiometric slabs in vacuum, at 0 K, with the film strained to the substrate. Indices are on the axes of each space group's standard setting. Each crystal was relaxed beforehand in r²SCAN+rVV10 in VASP. The learned potential PET-MAD ranked its faces and endings, and with D3 chose the arrangement, and but for magnetic metals and some other magnets set the film's thinning and inner displacements and each slab's far face, which DFT holds as they are. r²SCAN+rVV10 in our DFT code (PAW, 480 eV, dipole correction) relaxed up to 6 Å on each side of the interface, and the same atoms of each slab alone, for up to three pairs of endings. The values are those of the pair with the highest work of separation less the cost of its two cuts, which is the potential's less what the bare slabs gain in DFT.", "check_against_measurements": {"summary": "The works were compared with published values for 30 pairs. The 6 pairs of solid elements, whose values rest on estimated surface energies, were 0.27 J/m² off (root mean square), but the 24 of a metal on a carbide, nitride or boride, mostly measured as liquid drops and then raised by 28% (the median by which the solid metals' calculated surface energies exceed their liquids' measured surface tensions), were 1.3 J/m² too high on average, and their differences hardly beat predicting none (1.15 against 1.26 J/m²). The work functions of 41 faces, nearly all of elements, were 0.31 eV off, and 0.11 eV too low on average. Works between other compounds, and the distance, are unchecked. About a fifth of the library was added after this comparison: most of its magnets, ordered alloys and semimetals, every crystal of over 24 atoms, and those with Pr, Nd or a noble gas.", "properties": {"work of separation": {"bar": "missed, with an error in a change of 1.18 J/m², against a bar of 0.45 and 1.44 for predicting no change", "least_change_taken_as_resolved": "1.45 J/m²"}, "contact potential": {"bar": "missed, with an error in a change of 0.41 eV, against a bar of 0.30 and 0.82 for predicting no change", "least_change_taken_as_resolved": "0.45 eV"}}}, "warnings": ["Nothing tests how far the two crystals would react in time, or whether this interface could be grown. Other faces, endings or oxygen contents can give very different values."], "substrate": {"formula": "YSi2", "space_group": "P6/mmm", "lattice_lengths_A": [4.067, 4.067, 3.975], "face": "(10-10)", "cells_in_the_ending": 1, "outer_planes_before_relaxing": "Si, Y at 1.2 Å, Si at 2.3 Å", "on_the_relaxed_bare_face": "each element's outermost atom lies at a depth of 0.0 Å for Si and 1.1 Å for Y", "bare_work_function_eV": 4.61}, "film": {"formula": "Ga", "space_group": "Cmce", "lattice_lengths_A": [4.465, 7.564, 4.483], "face": "(111)", "cells_in_the_ending": 1, "outer_planes_before_relaxing": "Ga, Ga at 0.5 Å, Ga at 0.9 Å, Ga at 1.4 Å", "note": "The lattice lengths are the unstrained crystal's, and the bare levels the strained film's.", "bare_work_function_eV": 4.39}, "fit": "5 cells of Ga(111) on 8 of YSi₂(10-10), with [3-1-2] along [1-216], in 129.3 Å² and 176 atoms; the film is strained by +0.5% and −0.8% in the plane and +0.3% along its normal", "values": {"work_of_separation_J_per_m2": 1.49, "shortest_distance_across_A": 2.43, "contact_potential_eV": -0.22}, "standard_errors": {}, "definitions": {"work_of_separation_J_per_m2": "The energy to part the interface into two relaxed slabs, with the film still strained.", "shortest_distance_across_A": "The shortest distance between an atom of the substrate and one of the film.", "contact_potential_eV": "The film's work function less the substrate's, on the bare faces that join."}, "search": ["the learned potential PET-MAD, with D3's dispersion, relaxed 32 placings, and has a work of separation of 1.53 J/m² for this one", "YSi₂ ends, before relaxing and in one cell of its face, in Si, Y at 1.2 Å, Si at 2.3 Å", "Ga ends, before relaxing and in one cell of its face, in Ga, Ga at 0.5 Å, Ga at 0.9 Å, Ga at 1.4 Å"], "other_endings": [], "bonding": "shortest distance across 2.43 Å (Ga–Si, the film's atom first); contacts within 1.17 times their covalent radii and 0.7 Å of both atoms' shortest: Ga–Si 16.2 per nm² at 2.43–2.72 Å, Ga–Y 4.6 per nm² at 2.99–3.14 Å", "structure": {"cell_A": [[7.951, 4.067, 0.0], [-7.951, 12.2, 0.0], [0.0, 0.0, 38.4]], "symbols": "Si Y Si Si Y Si Si Y Si Si Y Si Si Y Si Si Y Si Si Y Si Si Y Si Si Y Si Si Y Si Si Y Si Si Y Si Si Y Si Si Y Si Si Y Si Si Y Si Si Y Si Si Y Si Si Y Si Si Y Si Si Y Si Si Y Si Si Y Si Si Y Si Si Y Si Si Y Si Si Y Si Si Y Si Si Y Si Si Y Si Si Y Si Si Y Si Ga Ga Ga Ga Ga Ga Ga Ga Ga Ga Ga Ga Ga Ga Ga Ga Ga Ga Ga Ga Ga Ga Ga Ga Ga Ga Ga Ga Ga Ga Ga Ga Ga Ga Ga Ga Ga Ga Ga Ga Ga Ga Ga Ga Ga Ga Ga Ga Ga Ga Ga Ga Ga Ga Ga Ga Ga Ga Ga Ga Ga Ga Ga Ga Ga Ga Ga Ga Ga Ga Ga Ga Ga Ga Ga Ga Ga Ga Ga Ga", "substrate_atoms": 96, "positions_from_the_learned_potential_A": [[-1.99, 12.2, 7.09], [-3.97, 10.17, 8.18], [-1.99, 8.13, 9.37], [-1.99, 10.16, 10.57], [-3.98, 8.13, 11.77], [-1.99, 10.17, 12.89], [-1.99, 12.2, 14.06], [-3.97, 10.16, 15.21], [-2.01, 8.16, 16.42], [-2.02, 10.16, 17.7], [-3.98, 8.09, 18.75], [-2.21, 10.27, 20.09], [5.96, 4.06, 7.09], [3.98, 2.03, 8.18], [-1.99, 12.2, 9.37], [-1.99, 14.23, 10.57], [-3.98, 12.2, 11.77], [-1.99, 14.23, 12.89], [5.96, 4.07, 14.06], [-3.98, 14.23, 15.19], [-1.98, 12.17, 16.41], [-2.0, 14.24, 17.58], [-4.0, 12.23, 18.6], [-1.97, 14.26, 19.95], [1.99, 4.06, 7.09], [0.0, 2.03, 8.18], [-5.96, 12.2, 9.37], [1.99, 2.03, 10.57], [-0.0, 16.27, 11.77], [1.99, 2.03, 12.89], [1.99, 4.07, 14.06], [-0.01, 2.04, 15.18], [-5.98, 12.18, 16.38], [1.97, 2.06, 17.5], [-0.02, 16.25, 18.61], [2.01, 1.88, 19.81], [1.99, 8.13, 7.09], [0.0, 6.1, 8.18], [1.99, 4.06, 9.37], [1.99, 6.1, 10.57], [-0.0, 4.07, 11.77], [1.99, 6.1, 12.89], [1.99, 8.13, 14.06], [-0.0, 6.12, 15.21], [1.98, 4.12, 16.39], [2.01, 6.12, 17.67], [0.03, 4.04, 18.66], [1.98, 6.15, 20.05], [1.99, 12.2, 7.09], [0.0, 10.17, 8.18], [1.99, 8.13, 9.37], [1.99, 10.16, 10.57], [-0.0, 8.13, 11.77], [1.99, 10.17, 12.89], [1.99, 12.2, 14.06], [-0.01, 10.17, 15.21], [2.02, 8.12, 16.4], [2.02, 10.17, 17.55], [0.02, 8.15, 18.62], [1.99, 9.96, 19.87], [-5.96, 12.2, 7.09], [0.0, 14.23, 8.18], [1.99, 12.2, 9.37], [-5.96, 10.16, 10.57], [-0.0, 12.2, 11.77], [-5.96, 10.17, 12.89], [-5.96, 12.2, 14.06], [-0.01, 14.22, 15.21], [1.99, 12.2, 16.41], [-5.97, 10.16, 17.61], [-0.05, 12.14, 18.72], [-6.02, 10.17, 19.96], [-1.99, 4.06, 7.09], [3.98, 6.1, 8.18], [5.96, 4.06, 9.37], [5.96, 6.1, 10.57], [3.97, 4.07, 11.77], [5.96, 6.1, 12.89], [-1.99, 4.07, 14.06], [3.98, 6.11, 15.21], [5.93, 4.06, 16.39], [5.98, 6.12, 17.54], [3.95, 4.04, 18.7], [5.95, 5.97, 19.9], [-1.99, 8.13, 7.09], [-3.97, 6.1, 8.18], [-1.99, 4.06, 9.37], [-1.99, 6.1, 10.57], [3.97, 8.13, 11.77], [-1.99, 6.1, 12.89], [-1.99, 8.13, 14.06], [-3.97, 6.12, 15.2], [-1.97, 4.1, 16.4], [-1.99, 6.12, 17.61], [3.99, 8.1, 18.7], [-1.86, 6.2, 19.96], [-0.6, 9.89, 31.31], [0.43, 5.86, 31.07], [2.34, 7.49, 30.95], [-1.11, 7.8, 30.16], [0.92, 6.86, 28.62], [-1.24, 11.11, 28.33], [-0.77, 8.77, 27.72], [1.91, 8.93, 27.31], [-2.34, 8.01, 25.84], [0.3, 8.24, 25.24], [0.83, 5.85, 24.95], [-1.25, 10.13, 24.36], [0.74, 9.22, 22.7], [1.65, 5.25, 22.47], [-0.61, 11.17, 21.78], [0.05, 7.13, 21.47], [2.58, 1.76, 31.31], [-4.34, 9.93, 31.07], [-2.43, 11.56, 30.95], [-5.88, 11.87, 30.16], [-3.85, 10.93, 28.62], [1.94, 2.98, 28.33], [-5.54, 12.83, 27.72], [-2.86, 12.99, 27.31], [-7.23, 12.0, 25.76], [-4.52, 12.23, 25.33], [-3.89, 9.89, 24.95], [1.74, 1.91, 24.53], [-4.27, 13.19, 22.9], [-2.78, 9.37, 22.46], [1.99, 2.86, 22.14], [-4.27, 11.21, 21.39], [-2.19, 5.83, 31.31], [-1.16, 1.79, 31.07], [0.75, 3.43, 30.95], [5.25, 7.8, 30.16], [-0.67, 2.8, 28.62], [-2.83, 7.05, 28.33], [-2.36, 4.7, 27.72], [0.32, 4.86, 27.31], [3.92, 7.96, 25.74], [-1.32, 4.07, 25.34], [-0.83, 1.73, 24.76], [-3.0, 6.02, 24.56], [-0.97, 5.31, 23.07], [0.01, 1.39, 21.39], [-2.96, 6.97, 22.12], [-1.8, 3.98, 21.21], [0.99, 13.96, 31.31], [2.02, 9.93, 31.07], [-4.02, 7.49, 30.95], [0.48, 11.87, 30.16], [2.51, 10.93, 28.62], [0.35, 15.18, 28.33], [0.82, 12.83, 27.72], [-4.45, 8.93, 27.31], [-0.75, 12.17, 25.69], [1.87, 12.28, 25.24], [2.34, 9.89, 24.69], [0.28, 14.26, 24.1], [-5.44, 9.4, 22.95], [3.26, 9.22, 21.99], [0.04, 15.07, 21.47], [1.76, 11.99, 21.18], [4.17, 5.83, 31.31], [-2.75, 13.99, 31.07], [-0.84, 15.63, 30.95], [3.66, 3.74, 30.16], [-2.26, 15.0, 28.62], [3.53, 7.05, 28.33], [4.0, 4.7, 27.72], [6.68, 4.86, 27.31], [2.42, 3.92, 25.8], [5.03, 4.18, 25.24], [-2.48, 13.99, 24.89], [3.46, 6.02, 24.24], [5.68, 5.13, 22.77], [-1.66, 13.29, 22.49], [3.89, 6.72, 21.64], [4.6, 3.16, 21.68]], "relaxed_positions_A": [[-1.99, 12.2, 7.09], [-3.97, 10.17, 8.18], [-1.99, 8.13, 9.37], [-1.99, 10.16, 10.57], [-3.98, 8.13, 11.77], [-1.99, 10.17, 12.89], [-1.99, 12.2, 14.06], [-3.97, 10.17, 15.2], [-2.0, 8.2, 16.39], [-1.99, 10.18, 17.7], [-3.97, 8.11, 18.69], [-2.21, 10.3, 20.06], [5.96, 4.06, 7.09], [3.98, 2.03, 8.18], [-1.99, 12.2, 9.37], [-1.99, 14.23, 10.57], [-3.98, 12.2, 11.77], [-1.99, 14.23, 12.89], [5.96, 4.07, 14.06], [-3.98, 14.23, 15.18], [-1.98, 12.15, 16.38], [-1.99, 14.19, 17.56], [-4.01, 12.23, 18.53], [-1.98, 14.27, 19.92], [1.99, 4.06, 7.09], [0.0, 2.03, 8.18], [-5.96, 12.2, 9.37], [1.99, 2.03, 10.57], [-0.0, 16.27, 11.77], [1.99, 2.03, 12.89], [1.99, 4.07, 14.06], [-0.01, 2.05, 15.16], [-5.99, 12.18, 16.36], [1.96, 2.07, 17.46], [-0.02, 16.25, 18.54], [2.02, 1.85, 19.76], [1.99, 8.13, 7.09], [0.0, 6.1, 8.18], [1.99, 4.06, 9.37], [1.99, 6.1, 10.57], [-0.0, 4.07, 11.77], [1.99, 6.1, 12.89], [1.99, 8.13, 14.06], [0.0, 6.14, 15.19], [1.99, 4.14, 16.38], [2.01, 6.13, 17.62], [0.02, 4.05, 18.61], [2.0, 6.16, 19.98], [1.99, 12.2, 7.09], [0.0, 10.17, 8.18], [1.99, 8.13, 9.37], [1.99, 10.16, 10.57], [-0.0, 8.13, 11.77], [1.99, 10.17, 12.89], [1.99, 12.2, 14.06], [0.01, 10.18, 15.19], [2.03, 8.12, 16.37], [2.02, 10.19, 17.49], [0.04, 8.15, 18.55], [2.01, 9.96, 19.81], [-5.96, 12.2, 7.09], [0.0, 14.23, 8.18], [1.99, 12.2, 9.37], [-5.96, 10.16, 10.57], [-0.0, 12.2, 11.77], [-5.96, 10.17, 12.89], [-5.96, 12.2, 14.06], [-0.01, 14.21, 15.2], [1.99, 12.23, 16.39], [-5.97, 10.17, 17.59], [-0.02, 12.14, 18.7], [-6.05, 10.16, 19.95], [-1.99, 4.06, 7.09], [3.98, 6.1, 8.18], [5.96, 4.06, 9.37], [5.96, 6.1, 10.57], [3.97, 4.07, 11.77], [5.96, 6.1, 12.89], [-1.99, 4.07, 14.06], [3.98, 6.12, 15.19], [5.92, 4.04, 16.38], [5.98, 6.14, 17.45], [3.95, 4.01, 18.65], [5.93, 5.96, 19.78], [-1.99, 8.13, 7.09], [-3.97, 6.1, 8.18], [-1.99, 4.06, 9.37], [-1.99, 6.1, 10.57], [3.97, 8.13, 11.77], [-1.99, 6.1, 12.89], [-1.99, 8.13, 14.06], [-3.96, 6.13, 15.19], [-1.95, 4.16, 16.38], [-1.99, 6.17, 17.58], [4.02, 8.12, 18.62], [-1.85, 6.18, 19.92], [-0.66, 9.9, 31.3], [0.38, 5.87, 31.06], [2.28, 7.5, 30.94], [-1.17, 7.81, 30.15], [0.87, 6.87, 28.62], [-1.29, 11.12, 28.33], [-0.83, 8.77, 27.71], [1.85, 8.93, 27.3], [-2.37, 7.99, 25.81], [0.24, 8.22, 25.23], [0.82, 5.85, 24.98], [-1.3, 10.14, 24.33], [0.78, 9.16, 22.76], [1.64, 5.26, 22.44], [-0.64, 11.09, 21.82], [0.08, 7.14, 21.4], [2.52, 1.77, 31.3], [-4.4, 9.93, 31.06], [-2.49, 11.57, 30.94], [-5.94, 11.88, 30.15], [-3.9, 10.94, 28.62], [1.89, 2.99, 28.33], [-5.6, 12.84, 27.71], [-2.92, 13.0, 27.3], [-7.22, 11.99, 25.73], [-4.54, 12.25, 25.28], [-3.93, 9.89, 24.98], [1.68, 1.93, 24.46], [-4.26, 13.19, 22.87], [-2.84, 9.36, 22.44], [2.03, 2.88, 22.07], [-4.28, 11.22, 21.33], [-2.25, 5.83, 31.3], [-1.21, 1.8, 31.06], [0.69, 3.43, 30.94], [5.19, 7.81, 30.15], [-0.72, 2.8, 28.62], [-2.88, 7.05, 28.33], [-2.42, 4.71, 27.71], [0.26, 4.87, 27.3], [3.91, 7.94, 25.74], [-1.36, 4.08, 25.32], [-0.87, 1.72, 24.85], [-3.06, 6.0, 24.49], [-0.94, 5.31, 23.06], [-0.02, 1.45, 21.31], [-2.87, 6.97, 22.06], [-1.75, 3.91, 21.19], [0.93, 13.97, 31.3], [1.97, 9.93, 31.06], [-4.08, 7.5, 30.94], [0.42, 11.88, 30.15], [2.46, 10.94, 28.62], [0.3, 15.19, 28.33], [0.76, 12.84, 27.71], [-4.51, 8.93, 27.3], [-0.77, 12.13, 25.7], [1.82, 12.32, 25.22], [2.29, 9.91, 24.83], [0.23, 14.26, 24.07], [-5.46, 9.43, 22.93], [3.25, 9.28, 22.04], [0.02, 15.11, 21.44], [1.77, 11.93, 21.21], [4.11, 5.83, 31.3], [-2.8, 14.0, 31.06], [-0.9, 15.63, 30.94], [3.6, 3.74, 30.15], [-2.31, 15.0, 28.62], [3.48, 7.05, 28.33], [3.94, 4.71, 27.71], [6.62, 4.87, 27.3], [2.4, 3.91, 25.79], [4.99, 4.18, 25.18], [-2.47, 13.98, 24.91], [3.41, 6.04, 24.21], [5.7, 5.2, 22.76], [-1.66, 13.27, 22.43], [3.88, 6.77, 21.6], [4.63, 3.19, 21.7]], "largest_force_eV_per_A": 0.027}, "run_times": ["structure search with the learned potential PET-MAD and D3 (176 atoms): 276 s on 16 vCPUs (AMD EPYC).", "r²SCAN+rVV10 relaxation of a slab in our DFT code, 3 runs (80 to 176 atoms): 67 to 309 s each on 16 vCPUs (AMD EPYC).", "r²SCAN+rVV10 single point of a slab in our DFT code, 3 runs (80 to 176 atoms): 65 to 406 s each on 16 vCPUs (AMD EPYC, Intel Xeon)."]}